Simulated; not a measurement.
{"formula": "TaFeSi", "space_group": "P-62m", "property": "relaxed structure and formation energy", "method": {"name": "r²SCAN", "program": "dft", "known_error": "On magnetic metals in our tests, it missed measured formation enthalpies by 0.08 eV per atom and volumes by 2% on average. Its competing phases and elements may have used any of our builds. Put on one zero, their energies agreed within 0.13 meV per atom in nine of ten, but about one magnetic run in fifty ended in another state."}, "notes": ["A learned potential took the relaxation's first steps, and DFT finished it. No distortion of lower symmetry was looked for, except any that an order of spins or orbitals brings, so the crystal may be unstable against one.", "The values with spin–orbit coupling rest on a further run, with no atom moved and the spins started along c. All the others leave it out.", "The hull is built from a list of measured and predicted phases of these elements, in the same method. Most of those were relaxed by a learned potential and then loosely by DFT, which in a few left the potential's cell as it was.", "In our tests the cohesive energies of 22 transition metals missed by 0.4 eV per atom on average, and a compound carries its elements' errors in proportion.", "The states at the Fermi level are averaged over about 0.1 eV.", "A label such as Si1 counts that element's sites, in the structure's order.", "The formation energy is relative to bcc Ta, ferromagnetic bcc Fe and diamond Si.", "r²SCAN puts the magnetic metals Cr, Fe and Co too low in energy beside many of their compounds, so one that has been made can seem unstable, most of all where that element is among its competing phases. In our tests, the formation energies of CoSb, Co₂P, Zr₂Co, HfCo₂, FeGe, FeSi and Cr₃Si lay about 0.1 to 0.2 eV per atom above measured ones, but those of Pt's alloys with Cr or Fe (CrPt₃, FePt, FePt₃ and Fe₃Pt) lay about as far below.", "r²SCAN can give a metal moments that are too large, or that the real one lacks, and can choose the wrong order."], "caution": "Some of these results are doubtful; see the notes after them.", "structure": {"cell": {"a": 6.369, "c": 3.49}, "sites": [["Ta", "3f", 0.4108, 0, 0], ["Fe", "3g", 0.7483, 0, 0.5], ["Si", "1a", 0, 0, 0], ["Si", "2d", "1/3", "2/3", 0.5]], "relaxed_in": "r²SCAN", "before_relaxation": {"source": "a calculated one from the Open Quantum Materials Database", "space_group": "P-62m", "cell": {"a": 6.128, "c": 3.702}, "sites": [["Ta", "3f", 0.4237, 0, 0], ["Fe", "3g", 0.7592, 0, 0.5], ["Si", "1a", 0, 0, 0], ["Si", "2d", "1/3", "2/3", 0.5]]}}, "values": {"formation_energy_eV_per_atom": -0.519, "energy_above_hull_meV_per_atom": 8, "cohesive_energy_eV_per_atom": 6.28, "band_gap_eV": 0.0, "states_at_fermi_level_per_eV_per_atom": 0.42, "unenhanced_sommerfeld_coefficient_mJ_per_K2_per_mol_of_atoms": 0.98, "density_g_per_cm3": 10.76, "volume_Å3_per_atom": 13.62, "magnetic_order": "antiferromagnetic", "kind_of_order_is_decided_in_this_method": true, "net_moment_μB_per_formula_unit": 0.0, "formation_energy_with_spin_orbit_eV_per_atom": -0.519, "band_gap_with_spin_orbit_eV": 0.0, "states_at_fermi_level_with_spin_orbit_per_eV_per_atom": 0.42, "dimensions_of_bonding": 3, "is_polar": false, "nearest_neighbours_Å": {"Fe–Si": 2.37, "Ta–Si": 2.6}, "neighbours": {"Ta": "5 Si (4 at 2.60 and 1 at 2.62 Å), 6 Fe (2 at 2.77 and 4 at 2.87 Å) and 4 Ta at 3.33 Å", "Fe": "4 Si (2 at 2.37 and 2 at 2.42 Å), 6 Ta (2 at 2.77 and 4 at 2.87 Å) and 2 Fe at 2.78 Å", "Si1": "6 Fe at 2.37 Å and 3 Ta at 2.62 Å", "Si2": "3 Fe at 2.42 Å and 6 Ta at 2.60 Å"}, "shortest_distances_of_other_pairs_Å": {"Si–Si": 3.49}, "lowest_mixture_of_other_formulas": [{"formula": "Ta5Si3", "space_group": "I4/mcm", "share_of_atoms": 0.49, "formation_energy_eV_per_atom": -0.669, "structure_is_from": "the Materials Project"}, {"formula": "Fe3Si", "space_group": "Pm-3n", "share_of_atoms": 0.408, "formation_energy_eV_per_atom": -0.217, "structure_is_from": "our own calculations"}, {"formula": "Ta4Fe4Si7", "space_group": "I4/mmm", "share_of_atoms": 0.102, "formation_energy_eV_per_atom": -0.473, "structure_is_from": "the Materials Project"}], "energy_above_that_mixture_meV_per_atom": -54}, "notes_on_the_results": {"notes": ["The crystal lies 8 meV per atom above another structure of this formula, one from the Materials Project in space group Pnma. That structure has a formation energy of −0.527 eV per atom and 13.6 Å³ per atom, and is listed with 12 atoms in its primitive cell. On its own mesh of k-points, that structure's gap is zero in r²SCAN. The Materials Project or the COD lists a sample in that space group.", "The Fe₃Si in the mixture lies 15 meV per atom below a measured form, which is in space group Fm-3m (COD 9015475).", "A non-collinear magnetic order, of which none was calculated, is likely to be lower.", "In its magnetic order, a distortion shifts atoms by up to 0.02 Å, which is averaged out in the structure that is given."]}, "run_times": {"relaxation_and_ground_state": ["The learned potential PET-OMat, first guess at the structure, which DFT may not use (9 atoms): 9 s on 4 vCPUs (AMD EPYC).", "r²SCAN single point, 10 runs: from 13 s (9 atoms, 112 k-points, spin-polarised) to 38 s (9 atoms, 960 k-points, spin-polarised) on 4 vCPUs (AMD EPYC), summing to 3.9 min.", "r²SCAN single point, 10 runs (18 atoms, spin-polarised): from 13 s to 26 s (both of those: 180 k-points, light settings) on 16 vCPUs (AMD EPYC), summing to 3.2 min.", "r²SCAN relaxation, 4 runs (spin-polarised): from 9 s (9 atoms, 396 k-points, 2 steps) to 35 s (18 atoms, 180 k-points, 6 steps) on 16 vCPUs (AMD EPYC), summing to 95 s.", "r²SCAN single point with band energies (18 atoms, 360 k-points, bands at 195 k-points, spin-polarised): 75 s on 16 vCPUs (AMD EPYC).", "r²SCAN single point with density of states (18 atoms, 72 k-points, 576-point k-mesh for the density of states, spin-polarised): 27 s on 16 vCPUs (AMD EPYC).", "r²SCAN+SOC single point with density of states (18 atoms, 72 k-points, 576-point k-mesh for the density of states): 42 s on 16 vCPUs (AMD EPYC).", "Together these used 2.2 vCPU-hours."]}}